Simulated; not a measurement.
{"formula": "Ca3PtIn3Sn2", "space_group": "P-62m", "property": "plasma frequency and Fermi velocity", "method": {"name": "r²SCAN", "program": "The DFT code and BoltzTraP2 26.3.1", "known_error": "In our tests on 28 metals, its plasma frequencies missed the measured ones by 13% in the median and were mostly too high, most of all in the magnets Fe and FeSn, at 1.7 and 2.6 times the measured."}, "notes": ["BoltzTraP2 interpolated the bands from 96 irreducible k-points. The sums over the Fermi surface are at 300 K, without spin–orbit coupling. The plasma frequency is Drude's, unscreened. All electrons are taken to have one mean free path λ, which isn't calculated. Correlations that make electrons heavier are left out."], "structure": {"cell": {"a": 7.605, "c": 4.522}, "sites": [["Ca", "3f", 0.4023, 0, 0], ["Pt", "1a", 0, 0, 0], ["In", "3g", 0.7653, 0, 0.5], ["Sn", "2d", "1/3", "2/3", 0.5]], "relaxed_in": "r²SCAN", "starting_structure": "a calculated one from the Alexandria database"}, "values": {"plasma_frequency_eV": 3.22, "rms_fermi_velocity_1e5_m_per_s": 6.22, "resistivity_times_mean_free_path_1e-16_ohm_m2": 31.3, "lowest_plasma_frequency_eV": 3.2, "highest_plasma_frequency_eV": 3.22, "resistivity_times_mean_free_path_along_best_axis_1e-16_ohm_m2": 29.3, "resistivity_times_mean_free_path_along_worst_axis_1e-16_ohm_m2": 32.4}, "ground_state": {"method": "r²SCAN", "program": "dft", "energy_above_hull_meV_per_atom": 0, "magnetic_order": "none"}, "notes_on_the_results": {"notes": ["The plasma frequency is 3.22 eV in the ab plane and 3.20 along c, with a root mean square of 3.22. On their own k-mesh, these sums have 0.26 states per eV and atom at the Fermi level.", "The resistivity times λ is 32.4 × 10⁻¹⁶ Ω m² in the ab plane and 29.3 along c, with a harmonic mean of 31.3."]}, "run_times": {"this_property": ["r²SCAN single point with band energies (9 atoms, 225 k-points, bands at 42 k-points): 22 s on 4 vCPUs (AMD EPYC).", "r²SCAN single point with band energies, 2 runs (9 atoms, 225 k-points): 10 s (bands at 96 k-points) and 21 s (bands at 320 k-points) on 16 vCPUs (AMD EPYC).", "BoltzTraP2, band interpolation and Boltzmann transport, 2 runs (9 atoms, 6 bands): 6 s (42 irreducible k-points) and 7 s (96 irreducible k-points) on 4 vCPUs (AMD EPYC).", "Together these used 11 vCPU-minutes."]}}